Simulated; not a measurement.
{"formula": "Cu2NiSnO4", "space_group": "P2/m", "property": "band gap and magnetic moments under pressure", "method": {"name": "r²SCAN+U (U = 2.4 eV on Ni), from cells of slightly less and more volume with the shape and atoms relaxed, at 0 K", "program": "dft", "known_error": "In our tests of r²SCAN on nine mostly stiff crystals without moments, the gap's dE/d ln V was on average 1.0 eV from the measured one and its dE/dP 7 meV per GPa, though a soft crystal's error per GPa can be many times that, and those tests say nothing of a magnet's slopes."}, "notes": ["The slopes leave out spin–orbit coupling, which can change them.", "The remaining notes are on the crystal's structure and ground state.", "r²SCAN binds monovalent Cu in oxides too weakly against divalent Cu and the metal, by about 0.1 eV for each Cu atom in our test against measurement. So it makes Cu₂O unstable against CuO and Cu, though the real one is stable.", "In our tests on oxides of divalent Mn or Ni, the gap in r²SCAN with a U was mostly too narrow, by up to 1.8 eV.", "r²SCAN+U can choose the wrong magnetic order, or give one to a crystal that really has none."], "values": {"gap_slope_with_pressure_meV_per_GPa": 21.5, "gap_slope_with_log_volume_eV": -2.96, "least_direct_gap_slope_with_log_volume_eV": -2.91, "log_moment_slope_with_log_volume": 0.02, "hydrostatic_bulk_modulus_GPa": 138}, "structure": {"cell": {"a": 5.346, "b": 3.16, "c": 6.049, "beta": 107.85}, "sites": [["Cu", "1a", 0, 0, 0], ["Cu", "1e", 0.5, 0.5, 0], ["Ni", "1f", 0, 0.5, 0.5], ["Sn", "1g", 0.5, 0, 0.5], ["O", "2m", 0.1095, 0, 0.3205], ["O", "2n", 0.3986, 0.5, 0.6823]], "relaxed_in": "r²SCAN+U (U = 2.4 eV on Ni)", "starting_structure": "a calculated one from the Materials Project"}, "ground_state": {"method": "r²SCAN+U", "program": "dft", "energy_above_hull_meV_per_atom": 20, "band_gap_eV": 0.94, "band_gap_with_spin_orbit_eV": 0.94, "magnetic_order": "antiferromagnetic"}, "notes_on_the_results": {"notes": ["With 2% less and more volume (steps of 0.02 in ln V), and the shape and atoms relaxed, in the same magnetic order, the pressure changes by +2.87 and −2.65 GPa, which is a bulk modulus of 138 GPa. Each 1% of volume changes a by 0.48%, b by 0.43% and c by 0.13%, and the angles too.", "The r²SCAN+U gap changes by +59 meV when squeezed and by −59 meV when stretched, so dE/d ln V is −2.96 eV and dE/dP is 21.5 meV per GPa.", "The least direct gap changes by +58 meV when squeezed and by −58 meV when stretched, so its dE/d ln V is −2.91 eV and its dE/dP is 21.1 meV per GPa.", "The integral of the spin density's size, which is 0.25 μB per atom, changes by −0.03% when squeezed and by +0.03% when stretched, so d ln m/d ln V is 0.02."]}, "run_times": {"this_property": ["r²SCAN+U relaxation in a fixed cell, 7 runs (16 atoms, 192 k-points, spin-polarised): from 29 s (2 steps) to 42 s (4 steps) on 16 vCPUs (AMD EPYC), summing to 4.2 min.", "r²SCAN+U single point with band energies, 3 runs (16 atoms, 192 k-points, bands at 54 k-points, spin-polarised): 20 to 26 s each on 16 vCPUs (AMD EPYC), summing to 69 s.", "Together these used 86 vCPU-minutes."]}}